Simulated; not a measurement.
{"formula": "YAgSe2", "space_group": "R-3m", "property": "band gap", "method": {"name": "HSE06, without phonons or spin–orbit coupling, but for the values that name the coupling", "program": "dft", "known_error": "In our tests on 80 compounds of Cu or Ag, HSE06 missed the measured gap by 0.35 eV on average, and was usually too narrow."}, "notes": ["The change that spin–orbit coupling makes to the gap is from HSE06 made self-consistent with it.", "Coordinates of k are in the reciprocal axes of the conventional cell."], "caution": "The crystal's structure or ground state is in some doubt; see the notes after the results.", "structure": {"cell": {"a": 4.178, "c": 23.793}, "sites": [["Ag", "3a", 0, 0, 0], ["Y", "3b", 0, 0, 0.5], ["Se", "6c", 0, 0, 0.103]], "relaxed_in": "r²SCAN+rVV10", "starting_structure": "a calculated one from the Alexandria database"}, "values": {"band_gap_eV": 2.46, "gap_type": "indirect", "valence_top_at": "zone-boundary point k = (0, 0, 1.5)", "conduction_bottom_at": "Γ", "least_direct_gap_eV": 2.86, "least_direct_gap_at": "Γ", "band_gap_with_spin_orbit_eV": 2.29, "least_direct_gap_with_spin_orbit_eV": 2.7}, "ground_state": {"method": "r²SCAN+rVV10", "program": "dft", "energy_above_hull_meV_per_atom": 122, "band_gap_eV": 1.85, "magnetic_order": "none"}, "notes_on_the_results": {"notes": ["The remaining notes are on the crystal's structure and ground state.", "The crystal lies 122 meV per atom above another structure of this formula, one built by analogy with a form of YAgTe₂, in space group P-42_1m.", "Another structure of this formula, one from the Materials Project in space group P2_12_12_1, lies 109 meV per atom below the crystal."]}, "run_times": {"this_property": ["HSE06 single point with band energies (4 atoms, 100 k-points, bands at 3 k-points): 22 s on 16 vCPUs (Intel Xeon).", "r²SCAN+SOC single point with band energies (4 atoms, 50 k-points, with a search for the band edges over many further k-points): 10 s on 16 vCPUs (Intel Xeon).", "HSE06+SOC single point with band energies (4 atoms, 100 k-points, bands at 1 k-point): 48 s on 16 vCPUs (Intel Xeon).", "r²SCAN single point, 2 runs (4 atoms): 4 s (100 k-points) and 11 s (392 k-points) on 4 vCPUs (Intel Xeon).", "r²SCAN single point with band energies, 3 runs (4 atoms, 100 k-points): from 5 s (bands at 13 k-points) to 7 s (bands at 68 k-points) on 4 vCPUs (Intel Xeon), summing to 17 s.", "Together these used 23 vCPU-minutes."]}}